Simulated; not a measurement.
{"formula": "Na3Y(CO3)3", "space_group": "Ama2", "property": "dielectric response", "method": {"name": "r²SCAN perturbation theory, at 0 K", "program": "dft", "known_error": "In our tests against measurements, in r²SCAN, electronic permittivities of main-group and closed-shell compounds were typically 4% too high (65 crystals), and static ones under 20 were 4% off (85, mostly measured at room temperature)."}, "notes": ["The indices and the reflectance, at normal incidence, hold well below the gap and above the vibrations, and the polarisability is by Clausius and Mossotti's relation. A single permittivity is a mean over directions, and the single index and the reflectance follow from the mean electronic permittivity. The principal indices are listed lowest first, and the birefringence is their spread.", "Tensors have x along a and y in the plane of a and b, and a Born tensor is that of the atom at its site's listed position, with a row for each direction of the field. An element's sites are numbered in the structure's order.", "The listed frequencies are harmonic, at Γ and transverse, with each degenerate set given once. Stability away from Γ wasn't calculated.", "The static permittivity is for a cell that keeps its shape, so it leaves out any part from a piezoelectric strain.", "The remaining notes are on the crystal's structure and ground state.", "The gap in r²SCAN is typically 20 to 30% too narrow, by our tests."], "structure": {"cell": {"a": 9.85, "b": 10.883, "c": 7.03}, "sites": [["Na", "4a", 0, 0, 0], ["Na", "4b", 0.25, 0.0189, 0.3154], ["Na", "4b", 0.25, 0.2967, 0.4292], ["Y", "4b", 0.25, 0.2281, 0.9279], ["C", "4b", 0.25, 0.0129, 0.7019], ["C", "8c", 0.0016, 0.293, 0.7553], ["O", "4b", 0.25, 0.0116, 0.888], ["O", "4b", 0.25, 0.1183, 0.6208], ["O", "4b", 0.25, 0.4126, 0.1079], ["O", "8c", 0.0135, 0.191, 0.8434], ["O", "8c", 0.1099, 0.3586, 0.732], ["O", "8c", 0.1139, 0.1686, 0.1957]], "relaxed_in": "r²SCAN", "starting_structure": "a measured one from the Crystallography Open Database"}, "values": {"static_permittivity": 7.03, "electronic_permittivity": 2.5, "ionic_permittivity": 4.52, "refractive_index": 1.58, "principal_refractive_indices": [1.552, 1.592, 1.599], "birefringence": 0.048, "reflectance_below_the_gap": 0.051, "electronic_polarisability_Å3_per_formula_unit": 15.0, "static_permittivity_tensor": [[8.37, 0, 0], [0, 5.91, 0], [0, 0, 6.8]], "electronic_permittivity_tensor": [[2.56, 0, 0], [0, 2.54, 0], [0, 0, 2.41]], "born_charges_e": [{"site": "Na1", "mean": 1.13, "tensor": [[0.99, 0.03, 0], [0.06, 1.33, 0], [0, 0, 1.08]]}, {"site": "Na2", "mean": 1.12, "tensor": [[1.06, 0, 0], [0, 1.19, -0.02], [0, -0.01, 1.11]]}, {"site": "Na3", "mean": 1.11, "tensor": [[1.17, 0, 0], [0, 1.03, -0.18], [0, -0.09, 1.14]]}, {"site": "Y", "mean": 3.73, "tensor": [[4.08, 0, 0], [0, 3.4, 0.62], [0, 0.35, 3.71]]}, {"site": "C1", "mean": 2.15, "tensor": [[0.26, 0, 0], [0, 3.51, 0.57], [0, 0.49, 2.69]]}, {"site": "C2", "mean": 2.08, "tensor": [[3.2, -0.13, 0.58], [0.08, 1.98, -0.88], [0.83, -1.15, 1.07]]}, {"site": "O1", "mean": -1.48, "tensor": [[-0.74, 0, 0], [0, -1.58, -0.3], [0, -0.19, -2.11]]}, {"site": "O2", "mean": -1.4, "tensor": [[-0.62, 0, 0], [0, -2.2, 0.21], [0, 0.12, -1.39]]}, {"site": "O3", "mean": -1.65, "tensor": [[-0.65, 0, 0], [0, -2.73, -1.17], [0, -1.06, -1.58]]}, {"site": "O4", "mean": -1.36, "tensor": [[-1.43, 0.12, -0.24], [0.07, -1.57, 0.53], [-0.28, 0.68, -1.08]]}, {"site": "O5", "mean": -1.45, "tensor": [[-2.06, -0.33, -0.18], [-0.4, -1.33, 0.22], [-0.21, 0.32, -0.95]]}, {"site": "O6", "mean": -1.64, "tensor": [[-2.49, 0.36, 0.76], [0.31, -1.05, -0.1], [0.85, -0.23, -1.36]]}], "infrared_active_frequencies_cm-1": [88, 92, 94, 122, 131, 134, 142, 146, 151, 159, 165, 167, 170, 175, 175, 179, 181, 185, 192, 194, 194, 201, 207, 213, 214, 221, 226, 229, 232, 235, 243, 251, 252, 257, 262, 268, 275, 283, 293, 298, 303, 315, 324, 355, 679, 680, 683, 690, 697, 730, 736, 738, 744, 751, 837, 846, 855, 856, 1082, 1082, 1097, 1107, 1107, 1409, 1413, 1436, 1457, 1479, 1485, 1505, 1513, 1517, 1586], "permittivity_that_each_adds": [0.0, 0.07, 0.0, 0.3, 0.12, 0.0, 0.07, 0.0, 0.14, 0.19, 0.05, 0.06, 0.11, 0.04, 0.25, 0.0, 0.06, 0.01, 0.02, 0.03, 0.25, 0.43, 0.03, 0.15, 0.01, 0.17, 0.0, 0.12, 0.04, 0.0, 0.08, 0.0, 0.05, 0.24, 0.17, 0.43, 0.08, 0.29, 0.0, 0.0, 0.05, 0.01, 0.01, 0.0, 0.0, 0.0, 0.0, 0.0, 0.0, 0.0, 0.0, 0.0, 0.0, 0.0, 0.01, 0.01, 0.0, 0.01, 0.0, 0.0, 0.0, 0.0, 0.0, 0.0, 0.04, 0.09, 0.0, 0.11, 0.01, 0.03, 0.03, 0.0, 0.01], "other_optical_frequencies_cm-1": [80, 86, 126, 143, 153, 160, 181, 206, 218, 226, 238, 278, 318, 690, 732, 842, 845, 1100, 1429, 1477], "highest_polar_longitudinal_frequency_cm-1": 1614}, "ground_state": {"method": "r²SCAN", "program": "dft", "energy_above_hull_meV_per_atom": 0, "magnetic_order": "none"}, "notes_on_the_results": {"notes": ["Of the 4.52 that the ions add to the mean permittivity, 0.43 comes from the vibration at 201 cm⁻¹ (kinetic energy 38% O, 30% Y and 27% Na) and 0.43 from that at 268 cm⁻¹ (52% O, 26% Na and 15% Y). The lowest vibration that adds 0.1 or more is at 122 cm⁻¹ (81% Na and 12% O), and adds 0.30. The polar vibrations' mean frequency, weighted by what each adds and taken over inverse squares, is 198 cm⁻¹. That leaves out those under 122 cm⁻¹, which together add only 0.07.", "The lowest optical vibration's kinetic energy is 61% O, 18% Na and 12% C, and the highest one's 72% C and 28% O."]}, "run_times": {"this_property": ["r²SCAN DFPT Γ-point phonons, permittivity and Born charges with their ground state (32 atoms, 32 k-points, further k-points of its own for the field's response): 66 s on 16 vCPUs (AMD EPYC)."]}}